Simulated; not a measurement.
{"formula": "LuAl3", "space_group": "Pm-3m", "property": "Bader charges", "method": {"name": "r²SCAN, with Bader's analysis of the density", "program": "our DFT code", "known_error": "In our tests on over 100 crystals, our DFT code's and VASP's mean charges of an element differed by 0.01 e in the median, and by about 0.3 e at most, in perchlorates, where our DFT code's match a calculation with all the electrons."}, "notes": ["A Bader charge is not an oxidation state: in a salt it's usually smaller, and in an alloy it also counts how the atoms share the space.", "Our own script averages the atoms' charges, and gives any maximum of the density on a bond between two like atoms of a non-metal or metalloid to those atoms.", "Electrons between the atoms, as in an electride, count as an atom's unless the density has a maximum there."], "caution": "The crystal's structure or ground state is in some doubt; see the notes after the results.", "values": {"mean_charges_e": {"Lu": 1.15, "Al": -0.38}, "mean_basin_volumes_Å3": {"Lu": 15.2, "Al": 18.9}}, "structure": {"cell": {"a": 4.159}, "sites": [["Lu", "1a", 0, 0, 0], ["Al", "3c", 0, 0.5, 0.5]], "relaxed_in": "r²SCAN", "starting_structure": "a calculated one from the Materials Project"}, "ground_state": {"method": "r²SCAN", "program": "our DFT code", "energy_above_hull_meV_per_atom": 0, "magnetic_order": "none"}, "notes_on_the_results": {"notes": ["The remaining notes are on the crystal's structure and ground state.", "Learned potentials relaxed some other structures of this formula and put them higher, and DFT didn't calculate them, so one may still be lower."]}, "run_times": {"this_property": ["Our DFT code, r²SCAN single point with Bader charges (4 atoms, 2,916 k-points): 8 s on 4 vCPUs (AMD EPYC)."]}}